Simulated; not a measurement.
{"formula": "Y4Ir2Au", "space_group": "R-3m", "property": "Mössbauer parameters", "of": {"nucleus": "197Au"}, "method": {"name": "r²SCAN", "program": "dft", "known_error": "Those of linear gold(I) were 11 to 38% too small, and those of square-planar gold(III) up to 1.9 mm/s off, most of all where the measured one is near zero."}, "notes": ["Spin–orbit coupling is left out, which can move the gradients at and beside Ir and Au. In our tests it moved some heavy elements' by next to nothing, and Bi's in Bi₂Se₃ by over half.", "The line was fitted to shifts from −1.47 to +2.45 mm/s, so one outside that range may be further off."], "values": {"sites": {"Au": {"isomer_shift_mm_per_s": null, "quadrupole_splitting_mm_per_s": -0.05, "Vzz_1e21_V_per_m2": -0.48, "asymmetry": 0, "Vzz_axis": "along c (towards a neighbouring Y)"}}}, "structure": {"cell": {"a": 4.878, "c": 23.718}, "sites": [["Y", "6c", 0, 0, 0.1283], ["Y", "6c", 0, 0, 0.3787], ["Ir", "6c", 0, 0, 0.2499], ["Au", "3a", 0, 0, 0]], "relaxed_in": "r²SCAN", "starting_structure": "a calculated one from the Alexandria database"}, "ground_state": {"method": "r²SCAN", "program": "dft", "energy_above_hull_meV_per_atom": 34, "magnetic_order": "none"}, "notes_on_the_results": {"notes": ["The parameters are for atoms at rest. Velocities are for the γ ray of 77.3 keV. The splitting has the sign of eQVzz, for the ground level's tabulated quadrupole moment Q of +547 mb (Stone, IAEA, INDC(NDS)-0833, 2021).", "At Au the isomer shift comes out as +5.70 mm/s.", "At Au, a coarser mesh of k-points changes the quadrupole splitting by 0.01 mm/s.", "By Löwdin's projections in the DFT code, Au's d orbitals hold 9.56 electrons, and dxy + dx²−y² − (dxz + dyz)/2 − dz² is 0.00, with z along the axis of Vzz. These counts move charge from anions to cations, so they compare only between sites with like neighbours, and to about 0.03 electron. A positive imbalance makes Vzz more positive, but uneven p orbitals, which aren't counted, often outweigh it.", "The isomer shift is against a source in Pt, from the density at the nucleus by a straight line that is fitted to the measured shifts of 12 sites. It misses those by nearly a fifth of their range, so the shift isn't given as a value."]}, "run_times": {"this_property": ["r²SCAN single point with electric field gradients (7 atoms, 2,916 k-points): 72 s on 4 vCPUs (Intel Xeon).", "r²SCAN single point with electric field gradients on a coarser k-mesh as a check (7 atoms, 1,323 k-points): 38 s on 4 vCPUs (Intel Xeon).", "r²SCAN single point (7 atoms, 500 k-points): 16 s on 4 vCPUs (AMD EPYC).", "Together these used 8.4 vCPU-minutes."]}}